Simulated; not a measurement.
{"formula": "Y4NiAl", "space_group": "F-43m", "property": "electric field gradients and quadrupole couplings", "method": {"name": "r²SCAN", "program": "our DFT code", "known_error": "In our tests on 74 crystals, 83 quadrupole couplings of various elements lay typically 10% from the measured ones, and within 25% four times in five, though small ones can be far off."}, "notes": ["The gradients are for atoms at rest. Vzz is the tensor's principal value of largest size. A coupling is the size of eQVzz/h, for the isotope's tabulated quadrupole moment Q (Stone, IAEA, INDC(NDS)-0833, 2021). A site's number counts its element's sites in the structure's order.", "The gradient at Ni is less sure than the known error says. In our repeats of gradients over 0.3 × 10²¹ V/m² that passed our other checks, our DFT code's and VASP's sizes differed by over a quarter at 17 of 48 sites of Ni and 12 of 44 of Ir, against 4% of all others."], "caution": "Some of these results are doubtful; see the notes after them.", "values": {"sites": {"Y1": {"Vzz_1e21_V_per_m2": -0.83, "asymmetry": 0.0}, "Y2": {"Vzz_1e21_V_per_m2": 1.97, "asymmetry": 0.45}, "Y3": {"Vzz_1e21_V_per_m2": -4.39, "asymmetry": 0.09}, "Ni": {"Vzz_1e21_V_per_m2": 6.65, "asymmetry": 0.0, "isotope": "61Ni", "quadrupole_coupling_size_MHz": 26.1, "highest_NQR_line_MHz": 13.0}, "Al": {"Vzz_1e21_V_per_m2": 1.17, "asymmetry": 0.0, "Vzz_axis": "along ⟨111⟩", "isotope": "27Al", "quadrupole_coupling_size_MHz": 4.14, "highest_NQR_line_MHz": 1.24}}}, "structure": {"cell": {"a": 13.428}, "sites": [["Y", "16e", 0.1006, 0.1006, 0.1006], ["Y", "24f", 0.3129, 0, 0], ["Y", "24g", 0.5589, 0.25, 0.25], ["Ni", "16e", 0.8927, 0.8927, 0.8927], ["Al", "16e", 0.3272, 0.3272, 0.3272]], "relaxed_in": "r²SCAN", "starting_structure": "a guess, made by putting other elements into another crystal's structure, and relaxing or resizing it with learned potentials"}, "ground_state": {"method": "r²SCAN", "program": "our DFT code", "energy_above_hull_meV_per_atom": 0, "magnetic_order": "none"}, "notes_on_the_results": {"notes": ["Among the atoms of Al, Vzz lies along 4 different directions.", "By Löwdin's projections, Al's p orbital along the axis of Vzz holds 0.75 electrons, and the two across it 0.89 each on average. These counts move charge from anions to cations, so they compare only between sites with like neighbours, and to about 0.03 electron. In our tests an imbalance of under 0.2 electron followed the gradient poorly.", "At Y1, Y2, Y3 and Ni, a coarser mesh of k-points may change the gradient by up to a quarter, or by 0.04 × 10²¹ V/m² where it is small."]}, "run_times": {"this_property": ["Our DFT code, r²SCAN single point with electric field gradients, 2 runs (24 atoms): 19 s (6×6×6 k-mesh) and 34 s (7×7×7 k-mesh) on 16 vCPUs.", "Our DFT code, r²SCAN single point (24 atoms, 6×6×6 k-mesh): 40 s on 16 vCPUs (Intel Xeon).", "Together these used 25 vCPU-minutes."]}}